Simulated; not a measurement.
{"material": "perovskite BaTiO₃ with 4 Y for Ba and 4 Al for Ti in 8 formula units, with its cations in a quasi-random order, stress-free", "wanted": "its permittivity, soft modes and gap, as a capacitor's dielectric", "series": ["perovskite ATiO₃ with 4 Y for A and 4 Al for Ti in 8 formula units, with its cations in a quasi-random order, stress-free: A changes", "perovskite BaTiO₃ with 4 M for Ba and 4 Al for Ti in 8 formula units, with its cations in a quasi-random order, stress-free: M changes", "perovskite BaTiO₃ with n times 1 Y for Ba and 1 Al for Ti, with its cations in a quasi-random order, stress-free: the share changes"], "method": "Plane-wave PAW DFT in VASP 6.6.1 (a patched build, r10), at 0 K and without spin, in a neutral periodic cell, Ba₄Y₄Ti₄Al₄O₂₄. It has a cutoff of 600 eV, mostly the GW potentials, a correction for Pulay stress, and 8 k-points, moved a quarter of a step off Γ. Its cations' order is the one in that cell whose pair correlations are nearest to a random alloy's. The learned potential PET-MAD searched for distortions from 34 shaken starts, and PBEsol relaxed its lowest 3 minima and went on from the lowest. As the cell repeats, its added Y and Al atoms form an endless network of sites under 4 Å apart. Each functional relaxed the atoms and the lattice itself, and went on downhill wherever a vibration at Γ was unstable, alone or with a strain, whose stiffness was taken from the learned potential. So only distortions with this cell's period were tried. Force constants are by central differences: along all 117 directions in PBEsol, and along the soft and polar ones (13 in r²SCAN+rVV10 and 12 in the LDA) in the others, with PBEsol's between the rest. Optical permittivities and Born charges are by perturbation theory, which VASP doesn't have for meta-GGAs. So each permittivity that is labelled r²SCAN+rVV10 has that functional's structure and forces, but PBEsol's optical part and Born charges on that structure. For fields of 1 MV/cm, the atoms are relaxed at fixed strain under the field's forces on their zero-field Born charges, with the symmetry that the field leaves. Gaps are on a finer mesh through Γ. A hybrid's is for the r²SCAN+rVV10 structure, as PBEsol's gap there plus the hybrid's change from it on a coarse mesh. The dielectric-dependent hybrid is PBE0 with its share of exact exchange set to 1 over PBEsol's mean optical permittivity there.", "definitions": "Permittivities are relative and at fixed strain, for one domain with classical ions at 0 K, and have no part from moving walls, hopping defects or carriers. a, b and c are the conventional axes of the ideal perovskite structure, as this cell deforms them. Where it shears them, values along a, b and c are along the three perpendicular directions that lie nearest to them. A mean is a third of the trace. A numerical range is for every force constant being 0.1 eV/Å² stiffer or softer, and a permittivity is given as over a value where a direction that carries a dipole is too flat to resolve. The permittivity between two fields is the change in electric displacement over the change in field, each applied to the relaxed cell. An axis's soft mode is the lowest transverse vibration that gives at least a tenth of the ions' permittivity along it, or else the one that gives most. Where several give about a tenth, a slight change in the forces can change which that is. A negative frequency is an imaginary one. A polar distortion is one that allows a polarisation which the ions on their ideal sites wouldn't, and may be only a dopant's off-centring. Shifts are from the nearest ideal sites, less the anions' mean shift. Their polarisation has no part from the electrons, and includes that of the atoms that move around a dopant or vacancy, which isn't ferroelectricity. Space groups hold within 0.012 Å, and coordinations are Hoppe's effective ones. A cell's framework is the bonds of the cations on Ti's sites, up to 1.3 times each one's mean length. The cell counts as its phase while it keeps most of the ideal framework's bonds, gains few others, and keeps roughly its shape, so it may be tilted, distorted, or rebuilt around a dopant.", "known_errors": ["Against measurements, where the first method is judged by marks that were set beforehand. In these checks alone, a cell with any polar distortion counts as having a 1/ε of 0, since none of the measured crystals is ferroelectric.", "1/ε of titanates and KTaO₃ at room temperature, in r²SCAN+rVV10, PBEsol and the LDA: 5 values are off by a mean 46%, 61% and 32%, or with signs −43%, −61% and −12% (mark 20%). That misses. Scored again afterwards, with each polar cell's own permittivity: 5 values are off by a mean 36%, 42% and 32%, or with signs −33%, −41% and −12%.", "1/ε of rutile, titanates and BaZrO₃ under 50 K, in r²SCAN+rVV10, PBEsol and the LDA: 6 values are off by a mean 32%, 49% and 31%, or with signs −27%, −49% and −2.7% (mark 20%). That misses.", "1/ε between undoped oxides or their axes, in r²SCAN+rVV10, PBEsol and the LDA: 20 changes are off by 23%, 24% and 26% of their mean size (mark 50%); the sign is right in 20, 20 and 20 of 20 (mark 80%). That passes. Scored again afterwards, with each polar cell's own permittivity: 20 changes are off by 24%, 26% and 26% of their mean size; the sign is right in 20, 19 and 20 of 20.", "1/ε with doping or alloying, in rutile, perovskites and MgO, where Al in rutile has only a sign, in r²SCAN+rVV10, PBEsol and the LDA: 7 changes are off by 132%, 122% and 136% of their mean size (mark 50%); the sign is right in 8, 5 and 7 of 10 (mark 80%). That misses. Scored again afterwards, with each polar cell's own permittivity: 7 changes are off by 62%, 72% and 63% of their mean size; the sign is right in 8, 6 and 7 of 10.", "Whether a crystal, alloy or strained film is ferroelectric when cold, in r²SCAN+rVV10, PBEsol and the LDA: it's right in 17, 15 and 17 of 19 (mark 80%). That passes.", "SrTiO₃'s permittivity between ±1 MV/cm at room temperature, from a fit that is probably extrapolated, and which of two directions in rutile a field lowers more, in r²SCAN+rVV10, PBEsol and the LDA: 1 value is off by 39%, 54% and 17%, or with signs 39%, 54% and 17% (mark 30%); the sign is right in 1, 1 and 1 of 1 (mark 100%). That misses.", "Undoped oxides' soft modes at room temperature, in r²SCAN+rVV10, PBEsol and the LDA: 11 values are off by a mean 17%, 27% and 15%, or with signs −14%, −27% and −9% (mark 15%). That misses.", "Undoped oxides' lattice constants at room temperature, in r²SCAN+rVV10, PBEsol and the LDA: 12 values are off by a mean 0.2%, 0.3% and 1.2%, or with signs −0.2%, −0.3% and −1.2% (mark 0.5%). That passes.", "Undoped oxides' optical permittivity, which for the first method is PBEsol's on its structure, in r²SCAN+rVV10, PBEsol and the LDA: 7 values are off by a mean 15%, 16% and 15%, or with signs 15%, 16% and 15% (mark 10%). That misses.", "Undoped oxides' gaps, mostly optical ones, in HSE06, the dielectric-dependent hybrid, r²SCAN+rVV10, PBEsol and the LDA: 18 values are off by a mean 8%, 6%, 29%, 42% and 40%, or with signs −2.6%, 3.0%, −29%, −42% and −40% (mark 10%); 11 changes are off by 38%, 20%, 38%, 48% and 43% of their mean size (mark 50%); the sign is right in 10, 11, 10, 9 and 10 of 11 (mark 80%). That passes.", "A ferroelectric cell's permittivity is that of one frozen domain. So a dopant or strain that makes it more polar can lower it here, and yet raise it at room temperature, by bringing the Curie point nearer. No such permittivity has a check against measurements.", "A finer k-mesh moved a soft mode's force constant by up to 0.1 eV/Å² in rutile, anatase and SrTiO₃, which is about 3% of a permittivity of 100, and 30% of one of 1,000. Equivalent axes can differ by as much. Four cases were repeated whole on finer meshes, which moved their gaps by under 1%.", "In the first 63 repeats in Quantum ESPRESSO, with other potentials, PBEsol's 1/ε differed by a median 3%. Soft crystals differed more: KTaO₃'s permittivity was about 330 here and 2,500 there, and BaO's 109 and 75.", "A doped cell is one arrangement, and not an average over them. So the arrangement, and the cell's shape, can decide the sign of a change, and of a trend with the share.", "The learned potential slightly favours polar forms. Of the first 135 cells that were searched again from another seed, two ended lower, by 1 and 4 meV per formula unit. "], "doubts": ["Some of these results are doubtful; see the notes after them."], "static_permittivity_along_a_b_c": {"r²SCAN+rVV10": [38.3, 41.2, 45.8], "PBEsol": [35.4, 39.4, 44.4], "LDA": [35.0, 36.3, 41.6]}, "principal_static_permittivities": {"r²SCAN+rVV10": [36.1, 43.3, 45.9], "PBEsol": [34.1, 40.5, 44.6], "LDA": [33.2, 37.8, 41.9]}, "optical_permittivity_along_a_b_c": {"PBEsol on the r²SCAN+rVV10 structure": [5.15, 5.33, 5.31], "PBEsol": [5.1, 5.29, 5.27], "LDA": [5.14, 5.31, 5.29]}, "along c (the most polarisable axis in PBEsol)": {"static_permittivity's_numerical_range": {"r²SCAN+rVV10": [44.3, 47.6], "PBEsol": [42.9, 46.2], "LDA": [40.3, 43.1]}, "permittivity_between_fields_of_±1_MV_per_cm": {"r²SCAN+rVV10": 45.9, "PBEsol": 44.3, "LDA": 41.5}, "polarisation_gained_in_each_field_uC_per_cm2": {"r²SCAN+rVV10": [3.86, 4.09], "PBEsol": [3.73, 3.94], "LDA": [3.5, 3.68]}, "energy_stored_in_each_field_J_per_cm3": {"r²SCAN+rVV10": [1.9, 2.07], "PBEsol": [1.85, 1.98], "LDA": [1.73, 1.85]}}, "soft_mode_along_a_b_c_per_cm": {"r²SCAN+rVV10": [87, 184, 72], "PBEsol": [181, 214, 69], "LDA": [186, 220, 71]}, "its_share_of_the_ions'_permittivity": {"r²SCAN+rVV10": [0.15, 0.11, 0.15], "PBEsol": [0.11, 0.15, 0.2], "LDA": [0.1, 0.14, 0.2]}, "the_cell's_lowest_and_highest_optical_vibration_per_cm": {"PBEsol": [69, 795]}, "gap_eV": {"r²SCAN+rVV10": 2.85, "PBEsol": 2.52, "LDA": 2.49, "HSE06": 4.02, "dielectric-dependent hybrid": 4.22}, "dielectric-dependent_hybrid's_share_of_exact_exchange": 0.19, "space_group": {"r²SCAN+rVV10": "P1, with a polar distortion", "PBEsol": "P1, with a polar distortion", "LDA": "P1, with a polar distortion"}, "a_b_c_A": {"r²SCAN+rVV10": [3.896, 3.841, 3.837], "PBEsol": [3.898, 3.84, 3.828], "LDA": [3.853, 3.809, 3.801]}, "angles_deg": {"r²SCAN+rVV10": [90.0, 90.0, 89.9], "PBEsol": [90.0, 90.0, 90.0], "LDA": [90.0, 90.0, 89.9]}, "volume_per_formula_unit_A3": {"r²SCAN+rVV10": 57.42, "PBEsol": 57.3, "LDA": 55.78}, "mean_polar_shift_of_Ti_along_a_b_c_A": {"r²SCAN+rVV10": [0.112, 0.028, 0.025], "PBEsol": [0.121, 0.031, 0.026], "LDA": [0.103, 0.028, 0.022]}, "mean_angle_at_the_anions_that_join_octahedra_deg": {"r²SCAN+rVV10": 162.8, "PBEsol": 161.5, "LDA": 161.9}, "what_explains_them_in_r²SCAN+rVV10": {"by_element": {"Ba": {"mean_bond_A": 2.748, "shortest_bond_A": 2.572, "coordination": 10.9, "largest_shift_A": 0.07, "mean_PBEsol_born_charge_along_a_b_c_e": [2.96, 2.82, 2.87]}, "Y": {"mean_bond_A": 2.439, "shortest_bond_A": 2.303, "coordination": 7.9, "largest_shift_A": 0.47, "mean_PBEsol_born_charge_along_a_b_c_e": [3.73, 4.08, 4.1]}, "Ti": {"mean_bond_A": 1.943, "shortest_bond_A": 1.839, "coordination": 5.7, "largest_shift_A": 0.17, "mean_PBEsol_born_charge_along_a_b_c_e": [5.51, 6.07, 5.95]}, "Al": {"mean_bond_A": 1.939, "shortest_bond_A": 1.897, "coordination": 5.9, "largest_shift_A": 0.11, "mean_PBEsol_born_charge_along_a_b_c_e": [3.44, 3.45, 3.44]}, "O": {"largest_shift_A": 0.45, "mean_PBEsol_born_charge_along_a_b_c_e": [-2.61, -2.74, -2.73]}}, "framework's_bonds": {"ideal": 48, "lost": 0, "new": 0}, "valence_edge": {"over_the_mean_potential_at_the_oxygen_cores_eV": 122.04, "elements'_shares": {"O": 0.94}}, "conduction_edge": {"over_the_mean_potential_at_the_oxygen_cores_eV": 124.88, "elements'_shares": {"Ti": 0.88, "O": 0.09}}}, "changes": {"from": "perovskite BaTiO₃, stress-free", "1000 over the mean static permittivity": {"r²SCAN+rVV10": 3.4, "PBEsol": 7.3, "LDA": 15.4, "methods_agree_on_the_sign": "yes"}, "the permittivity between fields of ±1 MV/cm along the most polarisable axis": {"r²SCAN+rVV10": -7.5, "PBEsol": -22.1, "LDA": -217.5, "methods_agree_on_the_sign": "yes"}, "the gap, in eV": {"r²SCAN+rVV10": 0.1, "PBEsol": 0.2, "LDA": 0.36, "HSE06": 0.15, "dielectric-dependent hybrid": 0.34, "methods_agree_on_the_sign": "yes"}}, "r²SCAN+rVV10_structure": {"cell_A": [[7.792, 0.004, 0.002], [0.004, 7.683, 0.002], [0.002, 0.002, 7.673]], "fractional_positions": {"Ba": "0.9985 0.9904 0.0017; 0.9863 0.9978 0.5017; 0.9965 0.5023 0.9988; 0.5011 0.9953 0.4982", "Y": "0.0419 0.5067 0.4977; 0.5549 0.9940 0.9982; 0.5092 0.5373 0.0049; 0.5176 0.5085 0.5095", "Ti": "0.2643 0.2466 0.2426; 0.2627 0.2508 0.7577; 0.2568 0.7536 0.7584; 0.7501 0.2580 0.2509", "Al": "0.2577 0.7488 0.2485; 0.7466 0.2577 0.7500; 0.7468 0.7442 0.2547; 0.7489 0.7427 0.7466", "O": "0.2199 0.2384 0.9983; 0.9912 0.2881 0.2851; 0.2322 0.9986 0.2664; 0.2809 0.2935 0.4987; 0.9922 0.2905 0.7121; 0.2319 0.9986 0.7312; 0.2425 0.7566 0.0009; 0.9962 0.7137 0.2785; 0.2865 0.5008 0.2250; 0.2758 0.7062 0.4959; 0.9968 0.7135 0.7216; 0.2946 0.4995 0.7712; 0.7591 0.2467 0.9988; 0.4960 0.2191 0.2058; 0.7542 0.9966 0.2455; 0.7061 0.2701 0.5022; 0.4972 0.2186 0.7879; 0.7540 0.9980 0.7578; 0.7461 0.7464 0.0000; 0.4975 0.7726 0.2137; 0.6947 0.5017 0.2430; 0.7206 0.7258 0.5006; 0.5003 0.7725 0.7796; 0.6934 0.4994 0.7603"}}, "notes_on_the_results": {"doubts": ["In r²SCAN+rVV10, PBEsol and the LDA the cell is polar, so its permittivity may be a frozen ferroelectric's, and far from that at room temperature."]}, "run_times": ["a search with the learned potential PET-MAD, 3 runs (20 to 40 atoms): 81 to 208 s each on 16 vCPUs (AMD EPYC).", "PBEsol relaxation in VASP, 4 runs (40 atoms): 310 to 500 s each on 32 vCPUs (AMD EPYC, Intel Xeon).", "PBEsol forces on displaced atoms in VASP, 13 runs (40 atoms): 1,141 to 1,909 s each on 32 vCPUs (AMD EPYC, Intel Xeon).", "r²SCAN+rVV10 relaxation in VASP (40 atoms): 1,351 s on 32 vCPUs (Intel Xeon).", "PBEsol permittivity and Born charges by perturbation theory in VASP, 2 runs (40 atoms): 1,251 to 1,408 s each on 32 vCPUs (AMD EPYC).", "r²SCAN+rVV10 forces on displaced atoms in VASP, 5 runs (40 atoms): 926 to 1,523 s each on 32 vCPUs (AMD EPYC, Intel Xeon).", "r²SCAN+rVV10 relaxation under constant forces in VASP, 2 runs (40 atoms): 1,335 to 1,469 s each on 32 vCPUs (AMD EPYC, Intel Xeon).", "r²SCAN+rVV10 levels on a fine mesh in VASP (40 atoms): 1,064 s on 32 vCPUs (AMD EPYC).", "PBEsol relaxation under constant forces in VASP, 2 runs (40 atoms): 189 to 391 s each on 32 vCPUs (AMD EPYC, Intel Xeon).", "PBEsol levels on a fine mesh in VASP, 2 runs (40 atoms): 474 to 505 s each on 32 vCPUs (AMD EPYC).", "LDA relaxation in VASP (40 atoms): 327 s on 32 vCPUs (Intel Xeon).", "LDA forces on displaced atoms in VASP, 3 runs (40 atoms): 198 to 1,053 s each on 32 vCPUs (AMD EPYC, Intel Xeon).", "LDA permittivity and Born charges by perturbation theory in VASP (40 atoms): 1,166 s on 32 vCPUs (Intel Xeon).", "LDA relaxation under constant forces in VASP, 2 runs (40 atoms): 177 to 211 s each on 32 vCPUs (Intel Xeon).", "LDA levels on a fine mesh in VASP (40 atoms): 456 s on 32 vCPUs (AMD EPYC).", "HSE06 single point in VASP, 3 runs (20 to 40 atoms): 238 to 1,032 s each on 32 vCPUs (AMD EPYC).", "dielectric-dependent hybrid single point in VASP (40 atoms): 761 s on 32 vCPUs (Intel Xeon).", "PBEsol relaxation in VASP, 6 runs (20 atoms): 72 to 265 s each on 16 vCPUs (AMD EPYC, Intel Xeon).", "PBEsol forces on displaced atoms in VASP, 4 runs (20 atoms): 243 to 845 s each on 16 vCPUs (AMD EPYC, Intel Xeon).", "r²SCAN+rVV10 relaxation in VASP, 2 runs (20 atoms): 420 to 628 s each on 16 vCPUs (AMD EPYC).", "PBEsol permittivity and Born charges by perturbation theory in VASP, 2 runs (20 atoms): 324 to 1,120 s each on 16 vCPUs (AMD EPYC, Intel Xeon).", "r²SCAN+rVV10 forces on displaced atoms in VASP, 4 runs (20 atoms): 353 to 859 s each on 16 vCPUs (AMD EPYC, Intel Xeon).", "LDA relaxation in VASP, 2 runs (20 atoms): 111 to 174 s each on 16 vCPUs (AMD EPYC, Intel Xeon).", "LDA forces on displaced atoms in VASP, 2 runs (20 atoms): 150 to 547 s each on 16 vCPUs (AMD EPYC, Intel Xeon).", "PBEsol levels on a fine mesh in VASP, 2 runs (20 atoms): 95 to 291 s each on 16 vCPUs (AMD EPYC)."]}